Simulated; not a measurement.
{"formula": "V2WP3", "space_group": "Pmc2_1", "property": "relaxed structure and formation energy", "method": {"name": "r²SCAN", "program": "our DFT code", "known_error": "On magnetic metals in our tests, it missed measured formation enthalpies by 0.08 eV per atom and volumes by 2% on average. Its competing phases and elements may have used any of our builds. Put on one zero, their energies agreed within 0.13 meV per atom in nine of ten, but about one magnetic run in fifty ended in another state."}, "notes": ["A learned potential took the relaxation's first steps, and DFT finished it. No distortion of lower symmetry was looked for, except any that an order of spins or orbitals brings, so the crystal may be unstable against one.", "The values with spin–orbit coupling rest on a further run, with no atom moved and the spins started along c. All the others leave it out. In our tests on six compounds, our DFT code and VASP differed by 0.01 eV per atom on average in the coupling's effect on the formation energy.", "The hull is built from a list of measured and predicted phases of these elements, in the same method. Most of those were relaxed by a learned potential and then loosely by DFT, which in a few left the potential's cell as it was.", "In our tests the cohesive energies of 22 transition metals missed by 0.4 eV per atom on average, and a compound carries its elements' errors in proportion.", "The states at the Fermi level are averaged over about 0.1 eV.", "A label such as V1 counts that element's sites, in the structure's order.", "The formation energy is relative to bcc V, bcc W and black P (measured enthalpies usually start from red P or else from white P, which lies higher).", "Our list of phases has no other structure of this formula, so none was compared."], "caution": "Some of these results are doubtful; see the notes after them.", "structure": {"cell": {"a": 3.207, "b": 9.246, "c": 5.552}, "sites": [["V", "2a", 0, 0.22, 0], ["V", "2b", 0.5, 0.4621, 0.0105], ["W", "2a", 0, 0.1098, 0.5123], ["P", "2a", 0, 0.3831, 0.3152], ["P", "2b", 0.5, 0.0678, 0.1777], ["P", "2b", 0.5, 0.2906, 0.6927]], "relaxed_in": "r²SCAN", "before_relaxation": {"source": "a calculated one from the Alexandria database", "space_group": "Pmc2_1", "cell": {"a": 3.202, "b": 9.317, "c": 5.555}, "sites": [["V", "2a", 0, 0.2199, 0], ["V", "2b", 0.5, 0.4619, 0.0113], ["W", "2a", 0, 0.1103, 0.5109], ["P", "2a", 0, 0.3813, 0.3167], ["P", "2b", 0.5, 0.0674, 0.1757], ["P", "2b", 0.5, 0.2908, 0.6935]]}}, "values": {"formation_energy_eV_per_atom": -0.68, "energy_above_hull_meV_per_atom": 97, "cohesive_energy_eV_per_atom": 5.26, "band_gap_eV": 0.0, "states_at_fermi_level_per_eV_per_atom": 0.43, "unenhanced_sommerfeld_coefficient_mJ_per_K2_per_mol_of_atoms": 1.02, "density_g_per_cm3": 7.64, "volume_Å3_per_atom": 13.72, "magnetic_order": "antiferromagnetic", "kind_of_order_is_decided_in_this_method": false, "net_moment_μB_per_formula_unit": 0.0, "formation_energy_with_spin_orbit_eV_per_atom": -0.67, "band_gap_with_spin_orbit_eV": 0.0, "states_at_fermi_level_with_spin_orbit_per_eV_per_atom": 0.44, "dimensions_of_bonding": 3, "is_polar": true, "nearest_neighbours_Å": {"V–P": 2.31, "W–P": 2.47}, "neighbours": {"V1": "5 P (1 at 2.31, 2 at 2.35 and 2 at 2.43 Å), 4 V (2 at 2.75 and 2 at 3.21 Å) and 3 W (1 at 2.89, 1 at 3.02 and 1 at 3.05 Å)", "V2": "6 P at 2.37 to 2.50 Å and 6 V (2 at 2.75, 2 at 2.86 and 2 at 3.21 Å) [VP₆ octahedron, angles 69 to 108°]", "W": "7 P at 2.47 to 2.75 Å, 3 V (1 at 2.89, 1 at 3.02 and 1 at 3.05 Å) and 4 W (2 at 3.21 and 2 at 3.44 Å)", "P1": "5 V (1 at 2.31, 2 at 2.41 and 2 at 2.44 Å), 1 W at 2.75 Å and 2 P at 2.77 Å", "P2": "2 V at 2.35 Å and 4 W (2 at 2.47 and 2 at 2.48 Å)", "P3": "4 V (1 at 2.37, 2 at 2.43 and 1 at 2.50 Å), 2 W at 2.52 Å and 2 P at 2.77 Å"}, "lowest_mixture_of_other_formulas": [{"formula": "VWP2", "space_group": "P6_3/mmc", "share_of_atoms": 0.667, "formation_energy_eV_per_atom": -0.708, "structure_is_from": "our own calculations"}, {"formula": "VP", "space_group": "P6_3/mmc", "share_of_atoms": 0.333, "formation_energy_eV_per_atom": -0.918, "structure_is_from": "the Materials Project"}], "energy_above_that_mixture_meV_per_atom": 97}, "notes_on_the_results": {"notes": ["Through its 5 P, V1 shares a face with 1 W, edges with 4 V and 2 W, and corners with 4 V (V–P–V 122 to 137°) and 6 W. Through its 6 P, V2 shares faces with 2 V, edges with 4 V and 2 W, and corners with 8 V (V–P–V 122 to 137°) and 4 W. Through its 7 P, W shares faces with 1 V and 2 W, edges with 4 V and 2 W, and corners with 10 V and 4 W.", "The magnetic order is undecided, since the lowest states are too close to rank with confidence. DFT often gives a metal weak moments that the real one lacks, so this one's may not be real."]}, "run_times": {"relaxation_and_ground_state": ["The learned potential PET-OMat, first guess at the structure, which DFT may not use (12 atoms): 8 s on 4 vCPUs (Intel Xeon).", "Our DFT code, r²SCAN single point, 6 runs (12 atoms): from 13 s (210 k-points, light settings) to 35 s (210 k-points, spin-polarised, light settings) on 4 vCPUs, summing to 2.5 min.", "Our DFT code, r²SCAN single point, 10 runs (spin-polarised): from 14 s (12 atoms, 210 k-points, light settings) to 54 s (48 atoms, 60 k-points, light settings) on 16 vCPUs, summing to 4.5 min.", "Our DFT code, r²SCAN relaxation, 2 runs (spin-polarised, 6 steps): 33 s (12 atoms, 240 k-points) and 42 s (24 atoms, 120 k-points) on 16 vCPUs (AMD EPYC).", "Our DFT code, r²SCAN single point, 2 runs (24 atoms, 96 k-points, spin-polarised, light settings): 2.0 to 3.7 min each on 16 vCPUs.", "Our DFT code, r²SCAN single point with band energies (24 atoms, 264 k-points, bands at 142 k-points, spin-polarised): 85 s on 16 vCPUs (AMD EPYC).", "Our DFT code, r²SCAN single point with density of states (24 atoms, 70 k-points, 560-point k-mesh for the density of states, spin-polarised): 48 s on 16 vCPUs (AMD EPYC).", "Our DFT code, r²SCAN+SOC single point with density of states (24 atoms, 70 k-points, 560-point k-mesh for the density of states): 1.9 min on 16 vCPUs (AMD EPYC).", "Together these used 4.3 vCPU-hours."]}}